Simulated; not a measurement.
{"formula": "NaCu2NbS4", "space_group": "Ama2", "property": "elastic stiffness", "method": {"name": "r²SCAN, from the stresses under small strains with the atoms relaxed, at 0 K", "program": "dft", "known_error": "In our tests of r²SCAN on semiconductors and insulators without moments, the bulk modulus was typically 6% from the measured one (167 crystals), and the shear modulus 4%, mostly too high (57)."}, "notes": ["The remaining notes are on the crystal's structure and ground state.", "r²SCAN puts Cu's and Ag's filled d levels too high, so such a compound's gap is typically 0.6 to 1.1 eV too narrow, and can close."], "caution": "Some of these results are doubtful; see the notes after them.", "structure": {"cell": {"a": 7.528, "b": 18.346, "c": 5.541}, "sites": [["Na", "4b", 0.25, 0.1707, 0], ["Cu", "4a", 0, 0, 0.0819], ["Cu", "4b", 0.25, 0.3971, 0.0678], ["Nb", "4b", 0.25, 0.3895, 0.5658], ["S", "4b", 0.25, 0.2934, 0.3071], ["S", "4b", 0.25, 0.4958, 0.3329], ["S", "8c", 0.0046, 0.3961, 0.8148]], "relaxed_in": "r²SCAN", "starting_structure": "a measured one from the Crystallography Open Database"}, "values": {"bulk_modulus_GPa": null, "shear_modulus_GPa": null, "young_modulus_GPa": null, "poisson_ratio": null, "elastically_stable": null, "elastic_constants_GPa": null, "density_g_per_cm3": 3.22}, "ground_state": {"method": "r²SCAN", "program": "dft", "energy_above_hull_meV_per_atom": 24, "magnetic_order": "none"}, "notes_on_the_results": {"notes": ["A strain of about 1% moves atoms by up to 0.40 Å, too far for the stresses to be taken as linear in it, so there are no reliable elastic constants. The crystal is very soft along that motion, or unstable. Atoms of the site Na move furthest, one of them roughly along a, under the strain ε₂ = +1%, ε₅ = −1.5% (x along a and y in the plane of a and b).", "A linear fit to the stresses all the same gives, in GPa, C₁₁ = 27.6, C₁₂ = 8.7, C₁₃ = −0.2, C₂₂ = 14.7, C₂₃ = 0.1, C₃₃ = 74.5, C₄₄ = −5.4, C₅₅ = −46.7, C₆₆ = 6.7 (atoms relaxed under strains of about 1%, x along a and y in the plane of a and b). By those the crystal would be mechanically unstable, but such a fit can't show that it is. These numbers may be far off, and don't count as results.", "The remaining notes are on the crystal's structure and ground state.", "The crystal's relaxation moved far from the starting structure."]}, "run_times": {"this_property": ["r²SCAN relaxation in a fixed cell for the elastic constants, 6 runs (16 atoms, 48 k-points): from 22 s (5 steps) to 49 s (9 steps) on 16 vCPUs (AMD EPYC), summing to 3.1 min."]}}